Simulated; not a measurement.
{"formula": "ScAu4Si2", "space_group": "Cmmm", "property": "Bader charges", "method": {"name": "r²SCAN, with Bader's analysis of the density", "program": "our DFT code", "known_error": "In our tests on over 100 crystals, our DFT code's and VASP's mean charges of an element differed by 0.01 e in the median, and by about 0.3 e at most, in perchlorates, where our DFT code's match a calculation with all the electrons."}, "notes": ["A Bader charge is not an oxidation state: in a salt it's usually smaller, and in an alloy it also counts how the atoms share the space.", "Our own script averages the atoms' charges, and gives any maximum of the density on a bond between two like atoms of a non-metal or metalloid to those atoms.", "Electrons between the atoms, as in an electride, count as an atom's unless the density has a maximum there.", "The values leave out spin–orbit coupling."], "values": {"mean_charges_e": {"Sc": 1.68, "Au": -0.7, "Si": 0.56}, "mean_basin_volumes_Å3": {"Sc": 12.2, "Au": 21.0, "Si": 13.6}}, "structure": {"cell": {"a": 4.228, "b": 13.826, "c": 4.22}, "sites": [["Sc", "2a", 0, 0, 0], ["Au", "4i", 0, 0.3292, 0], ["Au", "4j", 0, 0.1699, 0.5], ["Si", "4j", 0, 0.4185, 0.5]], "relaxed_in": "r²SCAN", "starting_structure": "a calculated one from the Alexandria database"}, "ground_state": {"method": "r²SCAN", "program": "our DFT code", "energy_above_hull_meV_per_atom": 80, "magnetic_order": "none"}, "run_times": {"this_property": ["Our DFT code, r²SCAN single point with Bader charges (7 atoms, 720 k-points): 31 s on 4 vCPUs (Intel Xeon)."]}}